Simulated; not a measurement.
{"formula": "Rb2BaNb2O7", "space_group": "C2/m", "property": "orbital make-up of the electronic states", "method": {"name": "r²SCAN, with Löwdin's projections of the states", "program": "our DFT code", "known_error": "In our tests on 61 crystals, our DFT code and VASP agreed within 0.05 eV on a centre and 1 point on a share nine times in ten, but another choice of orbitals often changes a share by 10 to 60% of itself, and typically moves a centre by 0.1 eV, or by 0.3 for an early metal's d and 0.7 for a metal's p."}, "notes": ["Our DFT code projects the states on free atoms' orbitals, made orthogonal by Löwdin's method, and our own script averages over energy, so counts and shares are approximate.", "A shell's centre is the mean energy of the middle 80% of its filled states, over all its element's atoms, and its marks are the means around their 10% and 90% points. Its count includes its share of the bonds, so a formally empty shell has one too.", "What a shell has below the lowest energy that is counted, as in the 2s bands of N, O and F, is left out, so its count can be short.", "Energies are from the valence-band top, and states are counted down to −12 eV, or −17 for Rb 4p and Ba 5p. A shell may have gaps between its marks, so its centre is a mean and needn't be a level. Weight in a distant band can pull a mark far out, and the centre too.", "The shares of the highest filled and the lowest empty state are means over any states that are degenerate with them. Those within 0.3 eV can differ, since a flatter band nearby can outweigh that state.", "The rest of the states lies in shells that aren't named, such as most elements' outer s, or in no orbital, as between the atoms. Most metals' empty p shells aren't projected on, so their neighbours' counts and shares take in part of that weight.", "The empty d shell of Ba is projected on for the shares, and not for the counts.", "The d shell of Ba is wide enough to take in part of the neighbours' states, so its weight in the filled states can be too high.", "These states are calculated without spin–orbit coupling, which would split Ba 5p and Rb 4p.", "The remaining notes are on the crystal's structure and ground state.", "The gap in r²SCAN is typically 20 to 30% too narrow, by our tests."], "values": {"filled_shells": {"Rb 4p": {"electrons_per_atom": 6.0, "centre_eV": -9.33, "lower_mark_eV": -9.6, "upper_mark_eV": -9.1}, "Ba 5p": {"electrons_per_atom": 5.9, "centre_eV": -10.12, "lower_mark_eV": -10.4, "upper_mark_eV": -8.3}, "Nb 4d": {"electrons_per_atom": 2.6, "centre_eV": -3.4, "lower_mark_eV": -5.1, "upper_mark_eV": -2.1}, "O 2p": {"electrons_per_atom": 5.0, "centre_eV": -2.01, "lower_mark_eV": -4.1, "upper_mark_eV": -0.5}}, "shares_within_0.3_eV_of_the_valence_band_top_percent": {"O 2p": 97, "Ba 5d": 1, "the rest": 2}, "shares_within_0.3_eV_of_the_conduction_band_bottom_percent": {"Nb 4d": 90, "O 2p": 8, "Ba 5d": 1, "the rest": 1}, "shares_of_the_highest_filled_state_percent": {"O 2p": 98, "the rest": 2}, "shares_of_the_lowest_empty_state_percent": {"Nb 4d": 92, "O 2p": 5, "Ba 5d": 2}}, "structure": {"cell": {"a": 5.737, "b": 5.732, "c": 11.656, "beta": 104.03}, "sites": [["Rb", "4i", 0.1939, 0, 0.3838], ["Ba", "2a", 0, 0, 0], ["Nb", "4i", 0.3934, 0, 0.8094], ["O", "2b", 0, 0.5, 0], ["O", "4i", 0.3278, 0, 0.6472], ["O", "8j", 0.1669, 0.2496, 0.823]], "relaxed_in": "r²SCAN", "starting_structure": "a calculated one from the Open Quantum Materials Database"}, "ground_state": {"method": "r²SCAN", "program": "our DFT code", "energy_above_hull_meV_per_atom": 0, "magnetic_order": "none"}, "notes_on_the_results": {"notes": ["The highest energy at which Rb 4p holds most of the states is −9.08 eV, and the next band begins 3.85 eV above that. The highest energy at which Ba 5p holds most of the states is −9.88 eV, and the next band begins 0.05 eV above that."]}, "run_times": {"this_property": ["Our DFT code, r²SCAN single point with density of states, 2 runs (12 atoms, 147 k-points, 980-point k-mesh for the density of states): 30 to 37 s each on 16 vCPUs (Intel Xeon).", "Of these, the runs added for the analysis of the shells (methods run: r²SCAN) used 8.0 vCPU-minutes.", "Of these, the runs added for the analysis of the band edges (methods run: r²SCAN) used 9.9 vCPU-minutes.", "A calculation may also rest on runs that weren't added for it."]}}